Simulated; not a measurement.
{"fragment": "RhF6", "formula": "RhF6", "covered_by": "CO*, 8 in the cell, or 7.9 a nm²", "face": "Rh(111)", "about": "Part of a network of reactions for the thermal atomic layer deposition of Rh on itself. The slab was cut from the crystal at rev-vdW-DF2's lattice (a = 3.811 Å), and is 6.6 Å thick, with its lowest 50% of atoms held. In rev-vdW-DF2's tests of this slab with Cl, CO and an adatom, a finer k-mesh than the energies' moved an energy of adsorption by up to 0.01 eV (0.6%), a wider cell (where the site was the same) by 0.04 eV (2.1%), and more held layers by 0.06 eV (3.0%), where the percentages are of those energies' mean size. The clean slab has no moment in rev-vdW-DF2, but r²SCAN+rVV10 has a magnetic state that is 3 meV an atom lower, which isn't used.", "method": "Plane-wave PAW DFT in our DFT code. rev-vdW-DF2 made the structures and vibrations, from starts that learned potentials proposed, and r²SCAN+rVV10, optB88-vdW and RPBE are single points on those structures. optB88-vdW is close kin to rev-vdW-DF2, so their agreement shows little. RPBE has no dispersion, so it binds large fragments too weakly, to the slab and to each other. A star marks what is adsorbed. Energies are electronic, with no zero-point energy unless they say so. PET-MAD ran with D3 dispersion. The slab is Rh64, with its lowest 32 atoms held, in a cell of 1.01 nm² by 25 Å, with a dipole correction. Its k-mesh is 2×2 shifted for structures and 3×3 shifted for energies, which are extrapolated from a Gaussian smearing of 0.2 eV. Each energy had a search for lower electronic states. rev-vdW-DF2's also tested for a magnet, and the other methods have spin only where it found one. In a bond or a structure the slab's atoms are marked (s) and the layer's (l), and z is from the slab's highest atom under the layer alone. Atoms count as bonded within 1.22 times the sum of their covalent radii plus 0.1 Å, and hollows of different stacking aren't told apart. Wavenumbers are with the slab held still, so by the reduced mass the stretch of a bond to one of its atoms is too low, by up to about half where that atom is much the lighter. The layer is held still too, so the stretch of a heavy atom's bond to one of its light atoms can be several times too low. The layer's copies are spectators, and whatever the equation names is added to them. Every structure has that same count, which stay whole on the slab but are arranged anew, and its energy is taken against the layer alone, as its own search arranged it, which needn't be the lowest way. What is added can squeeze the spectators into the rest of a small cell, which can cost more than on a wide face at this coverage. Only a metal atom that is added, bare or in a complex, may bond to spectators, and not if one of its ligands is their like. Any other bond to one counts as another species, and so as another step. Whether such a layer would form, or last at a process's temperature, isn't tested here.", "the_layer_alone_in_rev-vdW-DF2": {"copies_by_their_bonds": {"C to 3 Rh": 8}}, "known_errors": ["Against 9 binding energies of H, O and small molecules on Ru, Rh and Ir, derived from measurements, the mean absolute error was 0.33 eV (29% of the mean size) in rev-vdW-DF2, 0.49 (43%) in r²SCAN+rVV10, 0.33 (29%) in optB88-vdW and 0.29 (25%) in RPBE. In rev-vdW-DF2, all of them were too strong. RPBE's error is mostly that of NH₃ and two alkanes, which it binds too weakly or not at all. In rev-vdW-DF2, 7 differences between them of over 0.2 eV (0.61 on average) were 25% off, and 100% had the right sign. So rev-vdW-DF2 missed our pass mark (0.2 eV and 25%, with differences under 50% off and 85% right in sign). Trends between faces are barely tested. No measured case had a halogen, a precursor or a large ligand, or was on Mo or a compound.", "In all 26 whole reactions that were checked against tabulated enthalpies (of metal halides, carbonyls and RuO₄), all four methods put the way from the gaseous precursor to the film too far uphill, by a mean 1.6 to 1.9 eV a molecule (47% to 57% of the mean size). Their spread doesn't show this error, and how it's shared among the steps is unknown.", "That check is of clean faces. Among spectators only two values were checked, water's binding among O on Ru and CO's barrier to burning among O on Rh (with 0.44 of a layer, against the measured 0.5), and the mean absolute error was 0.18 eV (20% of the mean size) in rev-vdW-DF2, 0.33 (37%) in r²SCAN+rVV10, 0.18 (21%) in optB88-vdW and 0.27 (30%) in RPBE. These are too few for a pass.", "A lower arrangement may exist. A fragment that is no step's reactant has seldom had such a start.", "Of 161 random states and tops on covered faces, a search twice as long from another seed found one lower by over 0.1 eV for 29 (18%), by 1.12 eV at most, and only a higher one for 25. It found one for 1 of the 2 that had none.", "In 14 random cases with no spin in the narrower cells, VASP's r²SCAN+rVV10 gave the saddles' heights over their two ends within 0.008 eV of this program's on average (1.0% of their mean size), and 0.04 eV at worst."], "search": "The learned potential PET-MAD relaxed 56 starts, and then 48 changes to the lowest. The starts brought the free molecule down onto the layer or into a hole in it, or took its poses from the clean face, so a lower form may lie behind a barrier. Some were set aside, as it broke up (2 starts). Another learned potential relaxed the lowest again. DFT relaxed 5 of the proposed structures.", "reaction": "RhF6(g) → RhF6*", "its_energy_eV": {"covered": {"rev-vdW-DF2": -3.07, "r²SCAN+rVV10": -3.81, "optB88-vdW": -3.53, "RPBE": -1.48, "range": "2.33 eV, 78% of their mean size (0.74 eV without RPBE)", "signs": "agree"}, "clean": {"rev-vdW-DF2": -4.08, "r²SCAN+rVV10": -4.72, "optB88-vdW": -4.31, "RPBE": -3.06}}, "rise_from_the_clean_face_eV": {"rev-vdW-DF2": 1.0, "r²SCAN+rVV10": 0.91, "optB88-vdW": 0.77, "RPBE": 1.58, "range": "0.81 eV, 76% of their mean size (0.23 eV without RPBE)", "signs": "agree"}, "entrance": "PET-MAD pressed the molecule through the layer onto the slab and lifted it off in several ways, and DFT relaxed only the highest point of the lowest one or two, with the height of its centre held and springs that keep its bonds from stretching far, which can raise it. A point whose layer then moved by over 0.8 Å is passed over, so the easiest way in may be lower. It lay 4.3 Å from the slab, and at -0.38 eV against the free molecule in rev-vdW-DF2. So no clear barrier over the gas was seen, but the potential may hide one further in. The layer moved by up to 0.6 Å in that relaxation, so a point further in may lie higher.", "in_rev-vdW-DF2": {"bonded": "F to 1 Rh (×3)", "bonded_on_the_clean_face": "F to 1 Rh (×3)", "bonds_to_the_slab_Å": {"F2–Rh(s)": [2.09], "F5–Rh(s)": [2.09], "F7–Rh(s)": [2.09]}, "own_bonds_Å": {"Rh1–F2": 2.0, "Rh1–F3": 1.86, "Rh1–F4": 1.86, "Rh1–F5": 2.01, "Rh1–F6": 1.86, "Rh1–F7": 2.01}, "bader_charge_e": -1.23, "bader_charges_e": {"Rh1": 1.92, "F2": -0.58, "F3": -0.45, "F4": -0.45, "F5": -0.6, "F6": -0.46, "F7": -0.6}, "work_function_eV": {"the_layer_alone": 7.17, "with_it": 7.91}, "moment_of_the_cell_μB": 1.15, "wavenumbers_cm-1": "40 56 65 97 114 117 181 186 193 206 221 251 317 327 334 426 429 438 612 613 635", "to_the_nearest_spectators_Å": ["F7–C(l) 2.69", "F5–C(l) 2.69", "F2–C(l) 3.02"], "structure_Å": "Rh1 0.00 0.00 3.17; F2 1.39 -0.80 1.98; F3 -0.04 -1.54 4.22; F4 1.31 0.80 4.22; F5 -1.34 -0.88 1.96; F6 -1.38 0.80 4.13; F7 0.09 1.60 1.96; Rh(s) 1.29 -0.74 -0.11; Rh(s) -1.37 -0.77 -0.12; Rh(s) -0.02 1.58 -0.12; C(l) -1.36 3.87 1.88; C(l) -4.03 -0.76 1.88; C(l) 3.96 -2.28 1.40"}, "notes_on_the_results": {"doubts": ["RhF6* has a moment, but r²SCAN+rVV10 would make the whole slab a magnet. So that method ran without spin, and its energy includes rev-vdW-DF2's change with spin, of -0.08 eV.", "RhF6* on the clean face has a moment, but r²SCAN+rVV10 would make the whole slab a magnet. So that method ran without spin, and its energy includes rev-vdW-DF2's change with spin, of -0.07 eV."]}, "run_times": ["a search for a fragment's layers with the learned potential PET-MAD (104 atoms): 1,546 s on 16 vCPUs (AMD EPYC).", "anneals by molecular dynamics, and relaxations with a learned potential, and not DFT (80 atoms): 103 s on one shared H100.", "relaxations with a learned potential, and not DFT, 2 runs (80 to 87 atoms): 1 s each on one shared H100.", "rev-vdW-DF2 relaxation of a slab in our DFT code, 9 runs (80 to 87 atoms): 43 to 418 s each on 16 vCPUs (AMD EPYC, Intel Xeon).", "rev-vdW-DF2 single point on a slab in our DFT code, with a search for lower electronic states, 8 runs (80 to 87 atoms): 28 to 531 s each on 16 vCPUs (AMD EPYC, Intel Xeon).", "a search for a fragment's poses with the learned potential PET-MAD (71 atoms): 843 s on 16 vCPUs (AMD EPYC).", "a search for a fragment's poses among spectators with the learned potential PET-MAD (87 atoms): 1,483 s on 16 vCPUs (Intel Xeon).", "r²SCAN+rVV10 single point on a slab in our DFT code, with a search for lower electronic states, 4 runs (80 to 87 atoms): 123 to 488 s each on 16 vCPUs (AMD EPYC, Intel Xeon).", "optB88-vdW single point on a slab in our DFT code, with a search for lower electronic states, 4 runs (80 to 87 atoms): 46 to 983 s each on 16 vCPUs (AMD EPYC, Intel Xeon).", "RPBE single point on a slab in our DFT code, with a search for lower electronic states, 4 runs (80 to 87 atoms): 36 to 265 s each on 16 vCPUs (AMD EPYC).", "rev-vdW-DF2 force constants of an adsorbate by finite differences in our DFT code, 2 runs (87 atoms): 566 to 2,011 s each on 16 vCPUs (AMD EPYC, Intel Xeon).", "rev-vdW-DF2 relaxation with a molecule's height held in our DFT code, with the learned potential PET-MAD choosing the steps, 2 runs (87 atoms): 421 to 610 s each on 16 vCPUs (AMD EPYC, Intel Xeon)."]}